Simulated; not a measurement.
{"formula": "Y2HfO5", "space_group": "Pnma", "property": "infrared spectrum", "method": {"name": "r²SCAN, from the harmonic vibrations at Γ and the Born charges", "program": "dft", "known_error": "In our tests of r²SCAN on 200 measured infrared and Raman lines of 41 crystals, half of the frequencies were within 1.6% and nine in ten within 7%, soft ones worst, but no intensity was compared with a measurement."}, "notes": ["By symmetry, the optical modes are 16Ag + 8B1g + 16B2g + 8B3g, seen in Raman spectra alone; 15B1u + 7B2u + 15B3u, seen in infrared spectra alone; and 8Au, seen in neither.", "Only a few kinds of bond are examined in naming a mode's motion, so it may also stretch others.", "The lines are at their harmonic, transverse frequencies. Stability away from Γ wasn't calculated. Intensities are areas, averaged over directions and for a mole of the formula as it's written. A relative one has the largest as 100, and is null where symmetry forbids the line. Brackets give the direction of the field that is absorbed. Only the main shares of the kinetic energy are given.", "The values leave out spin–orbit coupling.", "The remaining notes are on the crystal's structure and ground state.", "The gap in r²SCAN is typically 20 to 30% too narrow, by our tests."], "caution": "Some of these results are doubtful; see the notes after them.", "structure": {"cell": {"a": 7.484, "b": 3.73, "c": 15.696}, "sites": [["Y", "4c", 0.0967, 0.25, 0.0887], ["Y", "4c", 0.1374, 0.25, 0.7406], ["Hf", "4c", 0.1266, 0.25, 0.4285], ["O", "4c", 0.3033, 0.25, 0.3309], ["O", "4c", 0.3591, 0.25, 0.5041], ["O", "4c", 0.4077, 0.25, 0.1545], ["O", "4c", 0.3986, 0.25, 0.6795], ["O", "4c", 0.4051, 0.25, 0.9688]], "relaxed_in": "r²SCAN", "starting_structure": "a calculated one from the Materials Project"}, "values": {"infrared_active_lines": 37, "strongest_line_cm-1": 320, "its_intensity_km_per_mol": 953, "total_intensity_km_per_mol": 7645, "highest_polar_longitudinal_frequency_cm-1": 771, "lines": [{"frequency_cm-1": 60, "symmetry": "Ag", "relative_intensity": null, "raman_active": true, "kinetic_energy": "Y 50%, Hf 25%, O 25%"}, {"frequency_cm-1": 65, "symmetry": "Au", "relative_intensity": null, "raman_active": false, "kinetic_energy": "Hf 64%, Y 23%"}, {"frequency_cm-1": 67, "symmetry": "B1u (∥ c)", "relative_intensity": 0, "raman_active": false, "kinetic_energy": "Hf 54%, Y 32%"}, {"frequency_cm-1": 82, "symmetry": "B1g", "relative_intensity": null, "raman_active": true, "kinetic_energy": "Y 79%"}, {"frequency_cm-1": 83, "symmetry": "Ag", "relative_intensity": null, "raman_active": true, "kinetic_energy": "Y 83%"}, {"frequency_cm-1": 93, "symmetry": "B1u (∥ c)", "relative_intensity": 2, "raman_active": false, "kinetic_energy": "Y 49%, Hf 30%, O 21%"}, {"frequency_cm-1": 95, "symmetry": "B3g", "relative_intensity": null, "raman_active": true, "kinetic_energy": "Y 95%"}, {"frequency_cm-1": 96, "symmetry": "B2g", "relative_intensity": null, "raman_active": true, "kinetic_energy": "Hf 46%, Y 35%, O 19%"}, {"frequency_cm-1": 96, "symmetry": "Au", "relative_intensity": null, "raman_active": false, "kinetic_energy": "Y 87%"}, {"frequency_cm-1": 101, "symmetry": "B3u (∥ a)", "relative_intensity": 0, "raman_active": false, "kinetic_energy": "Hf 67%, O 20%"}, {"frequency_cm-1": 103, "symmetry": "B2g", "relative_intensity": null, "raman_active": true, "kinetic_energy": "Y 51%, Hf 41%"}, {"frequency_cm-1": 110, "symmetry": "B2u (∥ b)", "relative_intensity": 5, "raman_active": false, "kinetic_energy": "Y 53%, Hf 43%"}, {"frequency_cm-1": 111, "symmetry": "B3u (∥ a)", "relative_intensity": 1, "raman_active": false, "kinetic_energy": "Y 64%, O 28%"}, {"frequency_cm-1": 115, "symmetry": "B3u (∥ a)", "relative_intensity": 9, "raman_active": false, "kinetic_energy": "Y 66%, O 19%, Hf 16%"}, {"frequency_cm-1": 118, "symmetry": "Ag", "relative_intensity": null, "raman_active": true, "kinetic_energy": "Hf 41%, Y 33%, O 26%"}, {"frequency_cm-1": 128, "symmetry": "B1u (∥ c)", "relative_intensity": 7, "raman_active": false, "kinetic_energy": "Y 51%, O 38%"}, {"frequency_cm-1": 128, "symmetry": "Au", "relative_intensity": null, "raman_active": false, "kinetic_energy": "Y 75%, Hf 19%"}, {"frequency_cm-1": 134, "symmetry": "B2u (∥ b)", "relative_intensity": 1, "raman_active": false, "kinetic_energy": "Y 89%"}, {"frequency_cm-1": 135, "symmetry": "Ag", "relative_intensity": null, "raman_active": true, "kinetic_energy": "Hf 41%, Y 37%, O 22%"}, {"frequency_cm-1": 136, "symmetry": "B3g", "relative_intensity": null, "raman_active": true, "kinetic_energy": "Hf 93%"}, {"frequency_cm-1": 136, "symmetry": "B1g", "relative_intensity": null, "raman_active": true, "kinetic_energy": "Hf 81%"}, {"frequency_cm-1": 139, "symmetry": "B2g", "relative_intensity": null, "raman_active": true, "kinetic_energy": "Hf 46%, Y 35%, O 18%"}, {"frequency_cm-1": 141, "symmetry": "B3u (∥ a)", "relative_intensity": 20, "raman_active": false, "kinetic_energy": "Y 74%, O 18%"}, {"frequency_cm-1": 145, "symmetry": "B3g", "relative_intensity": null, "raman_active": true, "kinetic_energy": "Y 92%"}, {"frequency_cm-1": 149, "symmetry": "B1g", "relative_intensity": null, "raman_active": true, "kinetic_energy": "Y 90%"}, {"frequency_cm-1": 153, "symmetry": "B3u (∥ a)", "relative_intensity": 40, "raman_active": false, "kinetic_energy": "Y 59%, O 27%"}, {"frequency_cm-1": 162, "symmetry": "B2g", "relative_intensity": null, "raman_active": true, "kinetic_energy": "O 51%, Y 47%"}, {"frequency_cm-1": 169, "symmetry": "B2g", "relative_intensity": null, "raman_active": true, "kinetic_energy": "Y 58%, O 22%, Hf 20%"}, {"frequency_cm-1": 171, "symmetry": "Ag", "relative_intensity": null, "raman_active": true, "kinetic_energy": "Y 48%, Hf 27%, O 24%"}, {"frequency_cm-1": 183, "symmetry": "Ag", "relative_intensity": null, "raman_active": true, "kinetic_energy": "Y 45%, O 30%, Hf 26%"}, {"frequency_cm-1": 198, "symmetry": "B1u (∥ c)", "relative_intensity": 24, "raman_active": false, "kinetic_energy": "Y 81%, O 16%"}, {"frequency_cm-1": 218, "symmetry": "B3u (∥ a)", "relative_intensity": 9, "raman_active": false, "kinetic_energy": "O 56%, Y 25%, Hf 19%"}, {"frequency_cm-1": 222, "symmetry": "B1u (∥ c)", "relative_intensity": 4, "raman_active": false, "kinetic_energy": "O 68%, Hf 16%, Y 15%"}, {"frequency_cm-1": 234, "symmetry": "B2g", "relative_intensity": null, "raman_active": true, "kinetic_energy": "Y 58%, O 29%"}, {"frequency_cm-1": 236, "symmetry": "B1u (∥ c)", "relative_intensity": 31, "raman_active": false, "kinetic_energy": "O 50%, Y 50%"}, {"frequency_cm-1": 246, "symmetry": "B1g", "relative_intensity": null, "raman_active": true, "kinetic_energy": "O 83%"}, {"frequency_cm-1": 247, "symmetry": "B2u (∥ b)", "relative_intensity": 90, "raman_active": false, "kinetic_energy": "O 90%"}, {"frequency_cm-1": 255, "symmetry": "B2g", "relative_intensity": null, "raman_active": true, "kinetic_energy": "O 73%, Y 18%"}, {"frequency_cm-1": 259, "symmetry": "Ag", "relative_intensity": null, "raman_active": true, "kinetic_energy": "O 57%, Y 39%"}, {"frequency_cm-1": 265, "symmetry": "Au", "relative_intensity": null, "raman_active": false, "kinetic_energy": "O 97%"}, {"frequency_cm-1": 266, "symmetry": "B1u (∥ c)", "relative_intensity": 0, "raman_active": false, "kinetic_energy": "O 63%, Hf 26%"}, {"frequency_cm-1": 268, "symmetry": "B3g", "relative_intensity": null, "raman_active": true, "kinetic_energy": "O 93%"}, {"frequency_cm-1": 274, "symmetry": "Ag", "relative_intensity": null, "raman_active": true, "kinetic_energy": "O 56%, Y 30%"}, {"frequency_cm-1": 297, "symmetry": "B3u (∥ a)", "relative_intensity": 83, "raman_active": false, "kinetic_energy": "O 54%, Y 33%"}, {"frequency_cm-1": 299, "symmetry": "B2g", "relative_intensity": null, "raman_active": true, "kinetic_energy": "O 44%, Y 44%"}, {"frequency_cm-1": 303, "symmetry": "B2g", "relative_intensity": null, "raman_active": true, "kinetic_energy": "O 76%, Y 22%"}, {"frequency_cm-1": 304, "symmetry": "Au", "relative_intensity": null, "raman_active": false, "kinetic_energy": "O 92%"}, {"frequency_cm-1": 309, "symmetry": "Ag", "relative_intensity": null, "raman_active": true, "kinetic_energy": "O 75%, Y 22%"}, {"frequency_cm-1": 309, "symmetry": "B3g", "relative_intensity": null, "raman_active": true, "kinetic_energy": "O 96%"}, {"frequency_cm-1": 312, "symmetry": "B2u (∥ b)", "relative_intensity": 63, "raman_active": false, "kinetic_energy": "O 94%"}, {"frequency_cm-1": 320, "symmetry": "B1u (∥ c)", "relative_intensity": 100, "raman_active": false, "kinetic_energy": "Y 49%, O 46%"}, {"frequency_cm-1": 322, "symmetry": "B3u (∥ a)", "relative_intensity": 2, "raman_active": false, "kinetic_energy": "O 95%"}, {"frequency_cm-1": 330, "symmetry": "B1g", "relative_intensity": null, "raman_active": true, "kinetic_energy": "O 99%"}, {"frequency_cm-1": 349, "symmetry": "Au", "relative_intensity": null, "raman_active": false, "kinetic_energy": "O 97%"}, {"frequency_cm-1": 351, "symmetry": "B2u (∥ b)", "relative_intensity": 0, "raman_active": false, "kinetic_energy": "O 98%"}, {"frequency_cm-1": 355, "symmetry": "B1g", "relative_intensity": null, "raman_active": true, "kinetic_energy": "O 99%"}, {"frequency_cm-1": 361, "symmetry": "B1u (∥ c)", "relative_intensity": 0, "raman_active": false, "kinetic_energy": "O 93%"}, {"frequency_cm-1": 363, "symmetry": "B3u (∥ a)", "relative_intensity": 0, "raman_active": false, "kinetic_energy": "O 95%"}, {"frequency_cm-1": 367, "symmetry": "B3g", "relative_intensity": null, "raman_active": true, "kinetic_energy": "O 99%"}, {"frequency_cm-1": 369, "symmetry": "B2u (∥ b)", "relative_intensity": 28, "raman_active": false, "kinetic_energy": "O 97%"}, {"frequency_cm-1": 374, "symmetry": "Au", "relative_intensity": null, "raman_active": false, "kinetic_energy": "O 98%"}, {"frequency_cm-1": 385, "symmetry": "B1u (∥ c)", "relative_intensity": 60, "raman_active": false, "kinetic_energy": "O 92%", "motion": "stretches Hf–O"}, {"frequency_cm-1": 402, "symmetry": "Ag", "relative_intensity": null, "raman_active": true, "kinetic_energy": "O 96%"}, {"frequency_cm-1": 416, "symmetry": "B3g", "relative_intensity": null, "raman_active": true, "kinetic_energy": "O 99%"}, {"frequency_cm-1": 416, "symmetry": "B1g", "relative_intensity": null, "raman_active": true, "kinetic_energy": "O 99%"}, {"frequency_cm-1": 424, "symmetry": "B2g", "relative_intensity": null, "raman_active": true, "kinetic_energy": "O 97%"}, {"frequency_cm-1": 434, "symmetry": "Ag", "relative_intensity": null, "raman_active": true, "kinetic_energy": "O 97%", "motion": "stretches Hf–O"}, {"frequency_cm-1": 441, "symmetry": "B3u (∥ a)", "relative_intensity": 0, "raman_active": false, "kinetic_energy": "O 94%"}, {"frequency_cm-1": 446, "symmetry": "B1u (∥ c)", "relative_intensity": 6, "raman_active": false, "kinetic_energy": "O 95%"}, {"frequency_cm-1": 453, "symmetry": "B2g", "relative_intensity": null, "raman_active": true, "kinetic_energy": "O 85%"}, {"frequency_cm-1": 455, "symmetry": "B3u (∥ a)", "relative_intensity": 92, "raman_active": false, "kinetic_energy": "O 95%", "motion": "stretches Hf–O"}, {"frequency_cm-1": 473, "symmetry": "Ag", "relative_intensity": null, "raman_active": true, "kinetic_energy": "O 98%"}, {"frequency_cm-1": 496, "symmetry": "Ag", "relative_intensity": null, "raman_active": true, "kinetic_energy": "O 97%", "motion": "stretches Hf–O"}, {"frequency_cm-1": 500, "symmetry": "B2g", "relative_intensity": null, "raman_active": true, "kinetic_energy": "O 95%", "motion": "stretches Hf–O"}, {"frequency_cm-1": 508, "symmetry": "B3u (∥ a)", "relative_intensity": 4, "raman_active": false, "kinetic_energy": "O 97%"}, {"frequency_cm-1": 513, "symmetry": "Ag", "relative_intensity": null, "raman_active": true, "kinetic_energy": "O 94%"}, {"frequency_cm-1": 523, "symmetry": "B1u (∥ c)", "relative_intensity": 0, "raman_active": false, "kinetic_energy": "O 98%"}, {"frequency_cm-1": 525, "symmetry": "B3u (∥ a)", "relative_intensity": 0, "raman_active": false, "kinetic_energy": "O 97%"}, {"frequency_cm-1": 531, "symmetry": "B2g", "relative_intensity": null, "raman_active": true, "kinetic_energy": "O 99%"}, {"frequency_cm-1": 566, "symmetry": "B1u (∥ c)", "relative_intensity": 10, "raman_active": false, "kinetic_energy": "O 90%"}, {"frequency_cm-1": 582, "symmetry": "Ag", "relative_intensity": null, "raman_active": true, "kinetic_energy": "O 97%", "motion": "stretches Hf–O"}, {"frequency_cm-1": 591, "symmetry": "B2g", "relative_intensity": null, "raman_active": true, "kinetic_energy": "O 89%"}, {"frequency_cm-1": 618, "symmetry": "B3u (∥ a)", "relative_intensity": 2, "raman_active": false, "kinetic_energy": "O 92%", "motion": "stretches Hf–O"}, {"frequency_cm-1": 637, "symmetry": "B1u (∥ c)", "relative_intensity": 1, "raman_active": false, "kinetic_energy": "O 98%", "motion": "stretches Hf–O"}, {"frequency_cm-1": 646, "symmetry": "Au", "relative_intensity": null, "raman_active": false, "kinetic_energy": "O 94%", "motion": "stretches Hf–O"}, {"frequency_cm-1": 646, "symmetry": "B2u (∥ b)", "relative_intensity": 100, "raman_active": false, "kinetic_energy": "O 94%", "motion": "stretches Hf–O"}, {"frequency_cm-1": 646, "symmetry": "B2g", "relative_intensity": null, "raman_active": true, "kinetic_energy": "O 99%", "motion": "stretches Hf–O"}, {"frequency_cm-1": 666, "symmetry": "B1u (∥ c)", "relative_intensity": 4, "raman_active": false, "kinetic_energy": "O 98%", "motion": "stretches Hf–O"}, {"frequency_cm-1": 676, "symmetry": "B3u (∥ a)", "relative_intensity": 1, "raman_active": false, "kinetic_energy": "O 96%", "motion": "stretches Hf–O"}, {"frequency_cm-1": 689, "symmetry": "Ag", "relative_intensity": null, "raman_active": true, "kinetic_energy": "O 97%", "motion": "stretches Hf–O"}, {"frequency_cm-1": 694, "symmetry": "B2g", "relative_intensity": null, "raman_active": true, "kinetic_energy": "O 94%", "motion": "stretches Hf–O"}, {"frequency_cm-1": 752, "symmetry": "B3g", "relative_intensity": null, "raman_active": true, "kinetic_energy": "O 97%", "motion": "stretches Hf–O"}, {"frequency_cm-1": 752, "symmetry": "B1g", "relative_intensity": null, "raman_active": true, "kinetic_energy": "O 97%", "motion": "stretches Hf–O"}]}, "ground_state": {"method": "r²SCAN", "program": "dft", "energy_above_hull_meV_per_atom": 33, "magnetic_order": "none"}, "notes_on_the_results": {"notes": ["The second strongest line, at 646 cm⁻¹, is 100% as strong as the strongest, so a small error could make them change places.", "The Born charges, as means over directions and each element's atoms, are 3.86 for Y, 4.94 for Hf and −2.53 for O. A line's dipole needn't follow from the mean Born charges, since their principal values run from −4.09 to −1.45 for O.", "The remaining notes are on the crystal's structure and ground state.", "Learned potentials relaxed some other structures of this formula and put them higher, and DFT didn't calculate them, so one may still be lower."]}, "run_times": {"this_property": ["r²SCAN DFPT Γ-point phonons, permittivity and Born charges with their ground state (32 atoms, 24 k-points, further k-points of its own for the field's response): 3.6 min on 16 vCPUs (Intel Xeon)."]}}